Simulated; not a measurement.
{"formula": "NaSr3RuO6", "space_group": "R-3c", "property": "refractive index and optical absorption", "method": {"name": "r²SCAN by independent particles, moved to HSE06's gap, without excitons, local fields, phonons or spin–orbit coupling", "program": "dft", "known_error": "We have no test on magnets, and in our tests on 54 other crystals with direct gaps over 1.2 eV, it missed the refractive index measured below the gap by 3% on average."}, "notes": ["In a magnet one shift for all transitions is crude, and those within an ion's own shell, which colour many such crystals, are missing.", "The onsets share the error of HSE06's gap. In our one test on a magnet of a 4d or 5d metal HSE06's gap was about 2 eV wider than the measured one, and in 44 magnetic insulators of 3d metals it missed by 0.7 eV on average.", "Coordinates of k are in the reciprocal axes of the conventional cell.", "The remaining notes are on the crystal's structure and ground state.", "r²SCAN can choose the wrong magnetic order, or give one to a crystal that really has none."], "caution": "The crystal's structure or ground state is in some doubt; see the notes after the results.", "values": {"refractive_index_at_long_wavelengths": 2.1, "electronic_permittivity": 4.39, "refractive_index_at_589_nm": 2.22, "refractive_index_at_589_nm_by_polarisation": {"across c": 2.22, "along c": 2.21}, "birefringence_at_long_wavelengths": 0.006, "birefringence_at_589_nm": 0.006, "abbe_number": 9.0, "onset_of_direct_absorption_at_1_per_μm_eV": 2.94, "onset_above_band_gap_eV": 0.01, "onset_of_direct_absorption_at_10_per_μm_eV": 3.02, "direct_absorption_at_589_nm_per_μm": 0, "efficiency_of_an_ideal_solar_cell_0.5_μm_thick_by_direct_absorption_percent": 4.3}, "structure": {"cell": {"a": 9.632, "c": 11.511}, "sites": [["Na", "6a", 0, 0, 0.25], ["Sr", "18e", 0.3581, 0, 0.25], ["Ru", "6b", 0, 0, 0], ["O", "36f", 0.0229, 0.1774, 0.4005]], "relaxed_in": "r²SCAN", "starting_structure": "a measured one from the Crystallography Open Database"}, "ground_state": {"method": "r²SCAN", "program": "dft", "energy_above_hull_meV_per_atom": 0, "magnetic_order": "antiferromagnetic"}, "notes_on_the_results": {"notes": ["Every transition is moved up by 1.30 eV, which makes the least direct gap 2.94 eV, as in HSE06. That is also its band gap, to within 0.02 eV.", "The transition across r²SCAN's least direct gap, at the zone-boundary point k = (0.5, 0, 0.5), is weak: its Kane energy 2|p|²/m is 0.11 eV, as a mean over polarisations (0.15 across c and 0.03 along c). No transition at that point up to 3.0 eV higher has a mean Kane energy of 1 eV. But absorption is strong just above that gap, so the transition across the least direct gap doesn't describe the edge.", "The polarisations' onsets lie close together: their spread, from where one reaches 1 per μm to where all do, is 0.03 eV.", "Up to 10 eV, the mean ε₂, smoothed, has 5 peaks, of which the lowest in energy and the most prominent are 3.3 at 3.1 eV, 4.3 at 4.3 eV, 4.6 at 7.0 eV and 5.6 at 8.6 eV.", "Sunlight (AM1.5G) offers 2.2 mA/cm² above the band gap of 2.93 eV, of which a film 500 nm thick on a mirror, with no reflection at its front, absorbs 1.8. With only the radiative loss of a perfect absorber with that gap, a film's efficiency would be 4.3%.", "The remaining notes are on the crystal's structure and ground state.", "Without a U, the gap in r²SCAN of a compound with moments on an open d shell can be several times too narrow.", "The ground state leaves out spin–orbit coupling, which is strong on Ru, and can change or remove the moments, and with them the order and any gap."]}, "run_times": {"this_property": ["HSE06 single point with band energies (22 atoms, 3×3×3 k-mesh, bands at 3 k-points, spin-polarised): 48 s on 16 vCPUs (AMD EPYC).", "r²SCAN single point with independent-particle optics, 2 runs (22 atoms, 128 k-points, spin-polarised): 49 s (1 k-point for the optics, 72 empty bands) and 13 min (107 empty bands) on 16 vCPUs (AMD EPYC).", "Together these used 3.9 vCPU-hours."]}}